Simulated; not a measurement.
{"formula": "VCrIr3", "space_group": "P-1", "property": "relaxed structure and formation energy", "method": {"name": "r²SCAN", "program": "dft", "known_error": "On magnetic metals in our tests, it missed measured formation enthalpies by 0.08 eV per atom and volumes by 2% on average. Its competing phases and elements may have used any of our builds. Put on one zero, their energies agreed within 0.13 meV per atom in nine of ten, but about one magnetic run in fifty ended in another state."}, "notes": ["A learned potential took the relaxation's first steps, and DFT finished it. No distortion of lower symmetry was looked for, except any that an order of spins or orbitals brings, so the crystal may be unstable against one.", "The values with spin–orbit coupling rest on a further run, with no atom moved and the spins started along c. All the others leave it out.", "The hull is built from a list of measured and predicted phases of these elements, in the same method. Most of those were relaxed by a learned potential and then loosely by DFT, which in a few left the potential's cell as it was.", "In our tests the cohesive energies of 22 transition metals missed by 0.4 eV per atom on average, and a compound carries its elements' errors in proportion.", "The states at the Fermi level are averaged over about 0.1 eV.", "A label such as Ir1 counts that element's sites, in the structure's order.", "The formation energy is relative to bcc V, antiferromagnetic bcc Cr and fcc Ir.", "Our list of phases has no other structure of this formula, so none was compared.", "r²SCAN puts the magnetic metals Cr, Fe and Co too low in energy beside many of their compounds, so one that has been made can seem unstable, most of all where that element is among its competing phases. In our tests, the formation energies of CoSb, Co₂P, Zr₂Co, HfCo₂, FeGe, FeSi and Cr₃Si lay about 0.1 to 0.2 eV per atom above measured ones, but those of Pt's alloys with Cr or Fe (CrPt₃, FePt, FePt₃ and Fe₃Pt) lay about as far below.", "r²SCAN can give a metal moments that are too large, or that the real one lacks, and can choose the wrong order."], "structure": {"cell": {"a": 4.611, "b": 5.324, "c": 6.082, "alpha": 101.73, "beta": 98.87, "gamma": 105.65}, "sites": [["V", "2i", 0.1153, 0.4502, 0.2038], ["Cr", "2i", 0.3136, 0.8648, 0.6088], ["Ir", "2i", 0.1004, 0.9451, 0.2038], ["Ir", "2i", 0.2823, 0.3544, 0.593], ["Ir", "2i", 0.4783, 0.7432, 0.9914]], "relaxed_in": "r²SCAN", "before_relaxation": {"source": "a calculated one from the Alexandria database", "space_group": "P-1", "cell": {"a": 4.627, "b": 5.357, "c": 6.065, "alpha": 102.03, "beta": 98.31, "gamma": 106.03}, "sites": [["V", "2i", 0.1108, 0.4501, 0.2068], ["Cr", "2i", 0.3231, 0.8758, 0.6098], ["Ir", "2i", 0.1034, 0.9462, 0.209], ["Ir", "2i", 0.285, 0.3514, 0.5914], ["Ir", "2i", 0.4848, 0.7483, 0.9952]]}}, "values": {"formation_energy_eV_per_atom": -0.354, "energy_above_hull_meV_per_atom": 90, "cohesive_energy_eV_per_atom": 6.26, "band_gap_eV": 0.0, "states_at_fermi_level_per_eV_per_atom": 0.67, "unenhanced_sommerfeld_coefficient_mJ_per_K2_per_mol_of_atoms": 1.57, "density_g_per_cm3": 16.44, "volume_Å3_per_atom": 13.72, "magnetic_order": "antiferromagnetic", "kind_of_order_is_decided_in_this_method": true, "net_moment_μB_per_formula_unit": 0.0, "formation_energy_with_spin_orbit_eV_per_atom": -0.355, "band_gap_with_spin_orbit_eV": 0.0, "states_at_fermi_level_with_spin_orbit_per_eV_per_atom": 0.69, "dimensions_of_bonding": 3, "is_polar": false, "nearest_neighbours_Å": {"V–Ir": 2.57, "Cr–Ir": 2.59}, "neighbours": {"V": "9 Ir at 2.57 to 2.75 Å, 1 V at 2.75 Å and 2 Cr at 2.78 and 2.79 Å [cuboctahedron]", "Cr": "9 Ir at 2.59 to 2.76 Å, 1 Cr at 2.63 Å and 2 V at 2.78 and 2.79 Å [cuboctahedron]", "Ir1": "3 Cr (1 at 2.59, 1 at 2.67 and 1 at 2.69 Å), 6 Ir at 2.65 to 2.78 Å and 3 V (1 at 2.65, 1 at 2.67 and 1 at 2.75 Å) [cuboctahedron]", "Ir2": "3 V (1 at 2.57 and 2 at 2.68 Å), 4 Cr (2 at 2.66, 1 at 2.67 and 1 at 2.76 Å) and 5 Ir at 2.67 to 2.80 Å [cuboctahedron]", "Ir3": "2 Cr at 2.60 and 2.71 Å, 3 V (1 at 2.63, 1 at 2.64 and 1 at 2.68 Å) and 7 Ir at 2.65 to 2.80 Å [cuboctahedron]"}, "lowest_mixture_of_other_formulas": [{"formula": "VIr3", "space_group": "P6_3/mmc", "share_of_atoms": 0.8, "formation_energy_eV_per_atom": -0.554, "structure_is_from": "the Materials Project"}, {"formula": "Cr", "share_of_atoms": 0.2}], "energy_above_that_mixture_meV_per_atom": 90}, "notes_on_the_results": {"notes": ["The VIr₃ in the mixture lies 19 meV per atom below a measured form, which is in space group Pm-3m (COD 1538096)."]}, "run_times": {"relaxation_and_ground_state": ["The learned potential PET-OMat, first guess at the structure, which DFT may not use (10 atoms): 9 s on 4 vCPUs (AMD EPYC).", "r²SCAN single point (10 atoms, 80 k-points, spin-polarised): 50 s on 4 vCPUs (Intel Xeon).", "r²SCAN single point, 26 runs: from 15 s (10 atoms, 378 k-points, light settings) to 2.2 min (10 atoms, 720 k-points, spin-polarised) on 16 vCPUs, summing to 28 min.", "r²SCAN relaxation, 4 runs: from 62 s (10 atoms, 300 k-points, 7 steps) to 2.6 min (10 atoms, 300 k-points, spin-polarised, 6 steps) on 16 vCPUs (Intel Xeon), summing to 6.3 min.", "r²SCAN single point with band energies, 2 runs (10 atoms, 720 k-points, bands at 434 k-points, spin-polarised): 2.6 to 3.0 min each on 16 vCPUs (Intel Xeon).", "r²SCAN single point with density of states (10 atoms, 140 k-points, 1,120-point k-mesh for the density of states, spin-polarised): 58 s on 16 vCPUs (Intel Xeon).", "r²SCAN+SOC single point with density of states (10 atoms, 140 k-points, 1,120-point k-mesh for the density of states): 4.7 min on 16 vCPUs (Intel Xeon).", "Together these used 12 vCPU-hours."]}}